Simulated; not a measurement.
{"formula": "OsTe2", "space_group": "Pnnm", "property": "electric field gradients and quadrupole couplings", "method": {"name": "r²SCAN", "program": "dft", "known_error": "These runs use's own PAW data, which differ from the ground state's."}, "notes": ["The gradients are for atoms at rest. Vzz is the tensor's principal value of largest size. A coupling is the size of eQVzz/h, for the isotope's tabulated quadrupole moment Q (Stone, IAEA, INDC(NDS)-0833, 2021).", "Spin–orbit coupling is left out, which can move the gradients at and beside Os and Te. In our tests it moved some heavy elements' by next to nothing, and Bi's in Bi₂Se₃ by over half.", "We haven't compared a gradient at Os with measurement, so the known error doesn't cover it."], "caution": "The crystal's structure or ground state is in some doubt; see the notes after the results.", "values": {"sites": {"Os": {"Vzz_1e21_V_per_m2": -10.7, "asymmetry": 0.65, "Vzz_axis": "along c", "isotope": "189Os", "quadrupole_coupling_size_MHz": 222, "highest_NQR_line_MHz": 119}, "Te": {"Vzz_1e21_V_per_m2": 29.6, "asymmetry": 0.37}}}, "structure": {"cell": {"a": 5.32, "b": 6.436, "c": 4.072}, "sites": [["Os", "2a", 0, 0, 0], ["Te", "4g", 0.2224, 0.367, 0]], "relaxed_in": "r²SCAN", "starting_structure": "a calculated one from the Materials Cloud three-dimensional crystals database, as copied in the data set Massive Atomic Diversity"}, "ground_state": {"method": "r²SCAN", "program": "dft", "energy_above_hull_meV_per_atom": 0, "magnetic_order": "none"}, "notes_on_the_results": {"notes": ["By Löwdin's projections in the DFT code, Os's d orbitals hold 7.37 electrons, and dxy + dx²−y² − (dxz + dyz)/2 − dz² is −0.04, with z along the axis of Vzz. These counts move charge from anions to cations, so they compare only between sites with like neighbours, and to about 0.03 electron. A positive imbalance makes Vzz more positive, but uneven p orbitals, which aren't counted, often outweigh it.", "The remaining notes are on the crystal's structure and ground state.", "Without spin–orbit coupling, a narrow gap in r²SCAN of a compound of Sb, Te, Hg or Tl can be too wide as well as too narrow."]}, "run_times": {"this_property": ["r²SCAN single point with electric field gradients (6 atoms, 280 k-points): 8 s on 4 vCPUs (Intel Xeon).", "r²SCAN single point (6 atoms, 280 k-points): 9 s on 4 vCPUs (AMD EPYC).", "Together these used 68 vCPU-seconds."]}}